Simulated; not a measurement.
{"step": "MoBr4* → MoBr3* + Br*", "covered_by": "CH3*, 8 in the cell, or 7.1 a nm²", "face": "Mo(110)", "about": "Part of a network of reactions for the thermal atomic layer deposition of Mo on itself. The slab was cut from the crystal at rev-vdW-DF2's lattice (a = 3.149 Å), and is 6.7 Å thick, with its lowest 50% of atoms held. In rev-vdW-DF2's tests of this slab with Cl, CO and an adatom, a finer k-mesh than the energies' moved an energy of adsorption by up to 0.03 eV (1.5%), a wider cell (where the site was the same) by 0.02 eV (0.8%), and more held layers by 0.02 eV (0.9%), where the percentages are of those energies' mean size. ", "method": "Plane-wave PAW DFT in our DFT code. rev-vdW-DF2 made the structures and vibrations, from starts that learned potentials proposed, and r²SCAN+rVV10, optB88-vdW and RPBE are single points on those structures. optB88-vdW is close kin to rev-vdW-DF2, so their agreement shows little. RPBE has no dispersion, so it binds large fragments too weakly, to the slab and to each other. A star marks what is adsorbed. Energies are electronic, with no zero-point energy unless they say so. PET-MAD ran with D3 dispersion. The slab is Mo64, with its lowest 32 atoms held, in a cell of 1.12 nm² by 25 Å, with a dipole correction. Its k-mesh is 2×2 shifted for structures and 3×3 for energies, which are extrapolated from a Gaussian smearing of 0.2 eV. Each energy had a search for lower electronic states. rev-vdW-DF2's also tested for a magnet, and the other methods have spin only where it found one. In a bond or a structure the slab's atoms are marked (s) and the layer's (l), and z is from the slab's highest atom under the layer alone. Atoms count as bonded within 1.22 times the sum of their covalent radii plus 0.1 Å, and hollows of different stacking aren't told apart. Wavenumbers are with the slab held still, so by the reduced mass the stretch of a bond to one of its atoms is too low, by up to about half where that atom is much the lighter. The layer is held still too, so the stretch of a heavy atom's bond to one of its light atoms can be several times too low. The layer's copies are spectators, and whatever the equation names is added to them. Every structure has that same count, which stay whole on the slab but are arranged anew, and its energy is taken against the layer alone, as its own search arranged it, which needn't be the lowest way. What is added can squeeze the spectators into the rest of a small cell, which can cost more than on a wide face at this coverage. Only a metal atom that is added, bare or in a complex, may bond to spectators, and not if one of its ligands is their like. Any other bond to one counts as another species, and so as another step. Whether such a layer would form, or last at a process's temperature, isn't tested here. Each reactant and product is at its lowest found, in a cell of its own with the whole layer. But MoBr4* was sought by landing the free molecule, so a lower form may lie behind a barrier. A path may pass through such a form, and the values still count from the given one.", "the_layer_alone_in_rev-vdW-DF2": {"copies_by_their_bonds": {"C to 2 Mo; H to 1 Mo": 3, "C to 3 Mo": 3, "C to 2 Mo": 2}}, "search": "The learned potential PET-MAD began 18 scans and 40 guesses with the bonds half made, tried tops in 64 further arrangements of the spectators, and refined the lowest. DFT tried 3 of its lowest paths, and a lower one may exist. Moves between sites, of the spectators too, are taken to be faster than the step.", "known_errors": ["Against 15 barriers of small molecules on Ru, Rh, Ir and NiAl, derived from measurements (three are those of functionals that match molecular beams, one of them RPBE), the mean absolute error was 0.41 eV (46% of the mean size) in rev-vdW-DF2, 0.50 (55%) in r²SCAN+rVV10, 0.35 (39%) in optB88-vdW and 0.16 (18%) in RPBE. On average rev-vdW-DF2 put the 7 from the gas 0.56 eV (77%) too low, the 5 splittings on the surface 0.29 eV (31%) too low and the 3 recombinations 0.28 eV (22%) too high. In rev-vdW-DF2, 29 differences between them of over 0.2 eV (0.87 on average) were 58% off, and 86% had the right sign. So rev-vdW-DF2 missed our pass mark (0.2 eV and 25%, with differences under 50% off and 85% right in sign). RPBE met it. Trends between faces are barely tested. No measured case had a halogen, a precursor or a large ligand, or was on Mo or a silicide.", "In all 26 whole reactions that were checked against tabulated enthalpies (of metal halides, carbonyls and RuO₄), all four methods put the way from the gaseous precursor to the film too far uphill, by a mean 1.6 to 1.9 eV a molecule (47% to 57% of the mean size). Their spread doesn't show this error, and how it's shared among the steps is unknown.", "That check is of clean faces. Among spectators only two values were checked, water's binding among O on Ru and CO's barrier to burning among O on Rh (with 0.44 of a layer, against the measured 0.5), and the mean absolute error was 0.18 eV (20% of the mean size) in rev-vdW-DF2, 0.33 (37%) in r²SCAN+rVV10, 0.18 (21%) in optB88-vdW and 0.27 (30%) in RPBE. These are too few for a pass.", "A lower arrangement may exist. A fragment that is no step's reactant has seldom had such a start.", "Of 161 random states and tops on covered faces, a search twice as long from another seed found one lower by over 0.1 eV for 29 (18%), by 1.12 eV at most, and only a higher one for 25. It found one for 1 of the 2 that had none.", "In 14 random cases with no spin in the narrower cells, VASP's r²SCAN+rVV10 gave the saddles' heights over their two ends within 0.008 eV of this program's on average (1.0% of their mean size), and 0.04 eV at worst."], "outcome": "The top is a saddle that was converged on DFT's forces, with a negative curvature along its mode. DFT relaxations from its two sides gave the structures before and after it. Those could stop at 0.05 eV/Å, so either may be a shelf and no true minimum.", "top_above_the_reactants_eV": {"covered": {"rev-vdW-DF2": 0.39, "r²SCAN+rVV10": 0.42, "optB88-vdW": 0.37, "RPBE": 0.36, "range": "0.06 eV, 16% of their mean size (0.05 eV without RPBE)"}}, "top_above_the_free_molecule_eV": {"covered": {"rev-vdW-DF2": -1.26, "r²SCAN+rVV10": -1.34, "optB88-vdW": -1.0, "RPBE": 1.76, "range": "3.10 eV, 231% of their mean size (0.34 eV without RPBE)", "signs": "differ, but only by RPBE's"}}, "entrance": "PET-MAD pressed the molecule through the layer onto the slab and lifted it off in several ways, and DFT relaxed only the highest point of the lowest one or two, with the height of its centre held and springs that keep its bonds from stretching far, which can raise it. A point whose layer then moved by over 0.8 Å is passed over, so the easiest way in may be lower. It lay 3.7 Å from the slab, and at -0.27 eV against the free molecule in rev-vdW-DF2. So no clear barrier over the gas was seen, but the potential may hide one further in. The layer moved by up to 0.6 Å in that relaxation, so a point further in may lie higher.", "rates": {"about": "By transition-state theory, at kT/h over the highest in free energy of the top and the two sides, with no tunnelling, diffusion or count of equivalent paths. Where two fragments meet, a constant is per site, and is to be multiplied by both coverages. The adsorbate's atoms vibrate harmonically on a rigid slab, with imaginary modes and those under 50 cm⁻¹ raised to that, which understates the entropy of what is loosely bound. They leave out the layer's own vibrations and the entropy of its arrangements. The products apart have no energy here, so no rise to them is counted.", "°C": [200, 300, 400], "forward": {"rev-vdW-DF2_zero_point_change_to_the_top_eV": -0.02, "rev-vdW-DF2_prefactor_over_the_top_at_300_°C_per_s": "7.3e+12", "log10_rate_constant_per_s": {"rev-vdW-DF2": [8.9, 9.6, 10.1], "r²SCAN+rVV10": [8.6, 9.3, 9.9], "optB88-vdW": [9.1, 9.8, 10.3], "RPBE": [9.2, 9.9, 10.4], "range": [0.6, 0.6, 0.5], "range_without_RPBE": [0.5, 0.5, 0.4]}}, "from_the_gas": {"about": "Of an ideal gas that is trapped at every collision, and then either leaves or takes this step, on 15 sites a nm². It assumes a free way to where the path begins, which may be a ready hole in the layer, so the real chance may be orders of magnitude lower.", "collisions_per_site_and_s_at_10_Pa": [4000.0, 3600.0, 3300.0], "log10_chance_per_collision_if_the_way_in_is_free": {"rev-vdW-DF2": [0.0, 0.0, 0.0], "r²SCAN+rVV10": [0.0, 0.0, 0.0], "optB88-vdW": [0.0, 0.0, -0.1], "RPBE": [-26.2, -22.7, -20.2], "range": [26.2, 22.7, 20.2], "range_without_RPBE": [0.0, 0.0, 0.1]}}}, "in_rev-vdW-DF2": {"apart": {"MoBr4*": "Mo to 4 Mo; Br to 2 Mo; Br to 1 Mo (×2); Mo to a spectator's C"}, "along_the_path": {"before": {"eV_against_the_top_on_the_structures_mesh": -0.22, "parting_Mo1–Br4_Å": 2.62, "bonded": "Mo to 4 Mo; Br to 2 Mo (×2); Mo to a spectator's C; Mo to a spectator's H"}, "top": {"eV_against_the_top_on_the_structures_mesh": 0.0, "parting_Mo1–Br4_Å": 3.04, "bonded": "Mo to 4 Mo; Br to 2 Mo (×2); Mo to a spectator's C; Mo to a spectator's H"}, "after": {"eV_against_the_top_on_the_structures_mesh": -0.46, "parting_Mo1–Br4_Å": 3.73, "bonded": "Mo to 4 Mo; Br to 3 Mo (×2); Mo to a spectator's C; Mo to a spectator's H"}}, "at_the_top": {"bonds_to_the_slab_Å": {"Mo1–Mo(s)": [2.56, 2.75, 2.82, 3.24], "Br4–Mo(s)": [2.59, 2.65], "Br5–Mo(s)": [2.81, 2.9]}, "own_bonds_Å": {"Mo1–Br2": 2.62, "Mo1–Br3": 2.65, "Mo1–Br4": 3.04, "Mo1–Br5": 2.6}, "bader_charge_e": -1.13, "bader_charges_e": {"Mo1": 0.83, "Br2": -0.5, "Br3": -0.54, "Br4": -0.45, "Br5": -0.47}, "work_function_eV": {"the_layer_alone": 3.7, "with_it": 5.07}, "wavenumbers_cm-1": "48i 38 70 73 83 96 106 113 125 139 162 164 175 204 217", "to_the_nearest_spectators_Å": ["Mo1–C(l) 2.38", "Mo1–H(l) 2.01", "Br5–H(l) 2.42", "Br5–H(l) 2.49"], "structure_Å": "Mo1 0.00 0.00 2.01; Br2 2.22 0.07 3.39; Br3 -1.15 0.43 4.37; Br4 -2.58 -1.60 2.12; Br5 0.60 -2.52 2.25; Mo(s) -1.26 -1.25 -0.09; Mo(s) -2.09 1.22 -0.15; Mo(s) 1.40 -1.23 -0.11; Mo(s) 0.62 1.31 -0.10; Mo(s) -4.09 -1.28 -0.03; Mo(s) -0.34 -3.88 -0.14; C(l) 0.51 2.32 1.87; H(l) -0.13 1.88 2.71; H(l) -1.02 -4.29 2.00; H(l) 2.81 -3.60 1.85"}}, "notes": ["The clean face's top is no saddle.", "In RPBE the reactant lies above the free molecule at this structure, so barriers and rates from that state mean little there."], "doubts": ["Some of these results are doubtful; see the notes after them."], "notes_on_the_results": {"doubts": ["In rev-vdW-DF2 4 of 6 starts of MoBr4* on the clean face didn't stay as they were. The lowest of those became Mo* + 4 Br*, 1.16 eV below the given state, which may be short-lived.", "On PET-MAD 110 of 112 starts of MoBr4* on the clean face broke up, so it may split as it lands. Its state is only the lowest that stayed whole."]}, "run_times": ["a search for a fragment's layers with the learned potential PET-MAD (128 atoms): 2,259 s on 16 vCPUs (AMD EPYC).", "anneals by molecular dynamics, and relaxations with a learned potential, and not DFT (96 atoms): 105 s on one shared H100.", "relaxations with a learned potential, and not DFT (96 atoms): 1 s on one shared H100.", "rev-vdW-DF2 relaxation of a slab in our DFT code, 4 runs (96 atoms): 73 to 165 s each on 16 vCPUs (AMD EPYC).", "rev-vdW-DF2 single point on a slab in our DFT code, with a search for lower electronic states, 3 runs (96 to 101 atoms): 22 to 279 s each on 16 vCPUs (AMD EPYC).", "a search for a fragment's poses with the learned potential PET-MAD (69 atoms): 486 s on 16 vCPUs (AMD EPYC).", "a search for a step's saddles with the learned potential PET-MAD, 2 runs (69 to 101 atoms): 613 to 1,294 s each on 16 vCPUs (AMD EPYC).", "a search for a fragment's poses among spectators with the learned potential PET-MAD (101 atoms): 1,162 s on 16 vCPUs (Intel Xeon).", "rev-vdW-DF2 search for a saddle and its ends in our DFT code, with the learned potential PET-MAD choosing the steps (101 atoms): 1,621 s on 16 vCPUs (Intel Xeon).", "r²SCAN+rVV10 single point on a slab in our DFT code, with a search for lower electronic states, 2 runs (96 to 101 atoms): 133 to 172 s each on 16 vCPUs (AMD EPYC).", "optB88-vdW single point on a slab in our DFT code, with a search for lower electronic states, 2 runs (96 to 101 atoms): 44 to 69 s each on 16 vCPUs (AMD EPYC).", "RPBE single point on a slab in our DFT code, with a search for lower electronic states, 2 runs (96 to 101 atoms): 36 to 77 s each on 16 vCPUs (AMD EPYC).", "rev-vdW-DF2 force constants of an adsorbate by finite differences in our DFT code (101 atoms): 556 s on 16 vCPUs (AMD EPYC)."]}